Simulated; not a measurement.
{"formula": "Mg3Pd3AgZn2", "space_group": "P-62m", "property": "Bader charges", "method": {"name": "r²SCAN, with Bader's analysis of the density", "program": "our DFT code", "known_error": "In our tests on over 100 crystals, our DFT code's and VASP's mean charges of an element differed by 0.01 e in the median, and by about 0.3 e at most, in perchlorates, where our DFT code's match a calculation with all the electrons."}, "notes": ["A Bader charge is not an oxidation state: in a salt it's usually smaller, and in an alloy it also counts how the atoms share the space.", "Our own script averages the atoms' charges, and gives any maximum of the density on a bond between two like atoms of a non-metal or metalloid to those atoms.", "Electrons between the atoms, as in an electride, count as an atom's unless the density has a maximum there."], "structure": {"cell": {"a": 7.515, "c": 2.881}, "sites": [["Mg", "3f", 0.3002, 0, 0], ["Pd", "3g", 0.6183, 0, 0.5], ["Ag", "1b", 0, 0, 0.5], ["Zn", "2c", "1/3", "2/3", 0]], "relaxed_in": "r²SCAN", "starting_structure": "a calculated one from the Alexandria database"}, "values": {"mean_charges_e": {"Mg": 1.57, "Pd": -1.13, "Ag": -1.19, "Zn": -0.07}, "mean_basin_volumes_Å3": {"Mg": 5.7, "Pd": 23.1, "Ag": 23.8, "Zn": 15.4}}, "ground_state": {"method": "r²SCAN", "program": "our DFT code", "energy_above_hull_meV_per_atom": 104, "magnetic_order": "none"}, "run_times": {"this_property": ["Our DFT code, r²SCAN single point with Bader charges (9 atoms, 833 k-points): 23 s on 4 vCPUs (AMD EPYC)."]}}